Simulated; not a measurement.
{"material": "Pm-3n Nb₃Au(110) on Pm-3m NdZn(110)", "family": "joints between two conductors", "design": {"substrate": "NdZn", "film": "Nb3Au", "fit": 1}, "method": "One abrupt interface between two stoichiometric slabs in vacuum, at 0 K, with the film strained to the substrate. Indices are on the axes of each space group's standard setting. Each crystal was relaxed beforehand in r²SCAN+rVV10 in VASP. The learned potential PET-MAD ranked its faces and endings, and with D3 chose the arrangement, and but for magnetic metals and some other magnets set the film's thinning and inner displacements and each slab's far face, which DFT holds as they are. r²SCAN+rVV10 in our DFT code (PAW, 480 eV, dipole correction) relaxed up to 6 Å on each side of the interface, and the same atoms of each slab alone, for up to three pairs of endings. The values are those of the pair with the highest work of separation less the cost of its two cuts, which is the potential's less what the bare slabs gain in DFT.", "check_against_measurements": {"summary": "The works were compared with published values for 30 pairs. The 6 pairs of solid elements, whose values rest on estimated surface energies, were 0.27 J/m² off (root mean square), but the 24 of a metal on a carbide, nitride or boride, mostly measured as liquid drops and then raised by 28% (the median by which the solid metals' calculated surface energies exceed their liquids' measured surface tensions), were 1.3 J/m² too high on average, and their differences hardly beat predicting none (1.15 against 1.26 J/m²). The work functions of 41 faces, nearly all of elements, were 0.31 eV off, and 0.11 eV too low on average. Works between other compounds, and the distance, are unchecked. About a fifth of the library was added after this comparison: most of its magnets, ordered alloys and semimetals, every crystal of over 24 atoms, and those with Pr, Nd or a noble gas.", "properties": {"work of separation": {"bar": "missed, with an error in a change of 1.18 J/m², against a bar of 0.45 and 1.44 for predicting no change", "least_change_taken_as_resolved": "1.45 J/m²"}, "contact potential": {"bar": "missed, with an error in a change of 0.41 eV, against a bar of 0.30 and 0.82 for predicting no change", "least_change_taken_as_resolved": "0.45 eV"}}}, "warnings": ["The 4f electrons of Nd are held in the core, as for a trivalent atom, by pslibrary's PAW files with an added f projector that was set by agreement with VASP.", "Nothing tests how far the two crystals would react in time, or whether this interface could be grown. Other faces, endings or oxygen contents can give very different values."], "caution": "Some of these results are doubtful; see the notes after them.", "substrate": {"formula": "NdZn", "space_group": "Pm-3m", "lattice_lengths_A": [3.652, 3.652, 3.652], "face": "(110)", "cells_in_the_ending": 1, "outer_planes_before_relaxing": "NdZn, NdZn at 2.6 Å", "on_the_relaxed_bare_face": "each element's outermost atom lies at a depth of 0.0 Å for Zn and 0.0 Å for Nd", "bare_work_function_eV": 3.49}, "film": {"formula": "Nb3Au", "space_group": "Pm-3n", "lattice_lengths_A": [5.203, 5.203, 5.203], "face": "(110)", "cells_in_the_ending": 1, "outer_planes_before_relaxing": "Nb₂, Nb₂ at 0.9 Å, Au₂ at 1.8 Å, Nb₂ at 2.8 Å", "on_the_relaxed_bare_face": "each element's outermost atom lies at a depth of 0.0 Å for Nb and 1.4 Å for Au", "note": "The lattice lengths are the unstrained crystal's, and the bare levels the strained film's.", "bare_work_function_eV": 4.22}, "fit": "1 cell of Nb₃Au(110) on 2 of NdZn(110), with [001] along [1-10], in 37.7 Å² and 52 atoms; the film is strained by −0.8% and −0.8% in the plane and +1.1% along its normal", "values": {"work_of_separation_J_per_m2": 3.29, "shortest_distance_across_A": 2.74, "contact_potential_eV": 0.74}, "standard_errors": {}, "definitions": {"work_of_separation_J_per_m2": "The energy to part the interface into two relaxed slabs, with the film still strained.", "shortest_distance_across_A": "The shortest distance between an atom of the substrate and one of the film.", "contact_potential_eV": "The film's work function less the substrate's, on the bare faces that join."}, "search": ["the learned potential PET-MAD, with D3's dispersion, relaxed 30 placings of 3 pairs of endings, and has a work of separation of 3.26 J/m² for this one", "NdZn ends, before relaxing and in one cell of its face, in NdZn, NdZn at 2.6 Å", "Nb₃Au ends, before relaxing and in one cell of its face, in Nb₂, Nb₂ at 0.9 Å, Au₂ at 1.8 Å, Nb₂ at 2.8 Å", "the potential has no spin, and was given La in place of Nd"], "other_endings": ["in the same DFT with Nb₃Au ending in Au, Nb₂ at 0.9 Å, Nb₂ at 1.8 Å, Nb₂ at 2.8 Å (the cut goes through a plane of Au₂, and leaves it partly filled, with Au), which ranks 0.13 J/m² behind: contact potential +0.97 eV and work of separation 3.15 J/m², with a bare work function of 4.46 eV for Nb₃Au and Au–Zn nearest across (its joined cell's furthest atom, of Zn, moved 0.63 Å)", "in the same DFT with Nb₃Au ending in Nb₂, Au₂ at 0.9 Å, Nb₂ at 1.8 Å, Nb₂ at 2.8 Å, which ranks 0.47 J/m² behind: contact potential +0.38 eV and work of separation 2.83 J/m², with a bare work function of 3.87 eV for Nb₃Au and Au–Zn nearest across (its joined cell's furthest atom, of Nd, moved 0.59 Å; less sure, for a slab that may have changed form)"], "bonding": "shortest distance across 2.74 Å (Nb–Zn, the film's atom first); contacts within 1.17 times their covalent radii and 0.7 Å of both atoms' shortest: Nb–Zn 21.2 per nm² at 2.74–3.29 Å, Au–Zn 2.7 per nm² at 2.85 Å, Nb–Nd 10.6 per nm² at 3.09–3.42 Å, Au–Nd 2.7 per nm² at 3.48 Å", "structure": {"cell_A": [[0.0, 5.165, 0.0], [-7.304, 0.0, 0.0], [0.0, 0.0, 40.32]], "symbols": "Nd Zn Nd Zn Nd Zn Nd Zn Nd Zn Nd Zn Nd Zn Nd Zn Nd Zn Nd Zn Nb Nb Au Au Nb Nb Nb Nb Nb Nb Au Au Nb Nb Nb Nb Nb Nb Au Au Nb Nb Nb Nb Nb Nb Au Au Nb Nb Nb Nb", "substrate_atoms": 20, "positions_from_the_learned_potential_A": [[-3.65, 5.15, 7.05], [-1.82, 2.57, 7.33], [-3.65, 2.58, 9.89], [-1.82, 0.0, 9.6], [-3.65, 0.0, 12.48], [-1.83, 2.58, 12.48], [-3.94, 2.59, 15.15], [-1.75, 5.16, 14.89], [-3.43, 5.13, 17.3], [-2.03, 2.53, 18.72], [-7.3, 5.15, 7.05], [-5.47, 2.57, 7.33], [-0.0, 2.58, 9.89], [-5.47, 0.0, 9.6], [0.0, 0.0, 12.48], [-5.48, 2.58, 12.48], [-0.31, 2.58, 15.43], [-5.79, 0.01, 15.13], [-7.23, 5.1, 18.09], [-5.55, 2.51, 17.84], [-1.52, 2.5, 33.27], [-7.22, 5.09, 33.27], [-2.61, 5.08, 32.59], [-6.13, 2.5, 32.59], [-3.4, 2.5, 31.66], [-5.34, 5.09, 31.67], [-0.72, 1.21, 30.73], [-0.72, 3.8, 30.73], [-5.24, 2.5, 29.87], [-3.5, 5.09, 29.87], [-6.2, 5.08, 28.9], [-2.54, 2.5, 28.89], [-7.1, 2.5, 27.97], [-1.65, 5.09, 27.97], [-4.37, 1.22, 27.05], [-4.38, 3.8, 27.05], [-1.64, 2.5, 26.13], [-7.1, 5.09, 26.14], [-2.55, 5.08, 25.19], [-6.19, 2.5, 25.19], [-3.47, 2.5, 24.23], [-5.3, 5.08, 24.21], [-0.71, 1.22, 23.38], [-0.71, 3.8, 23.39], [-5.35, 2.5, 22.38], [-3.38, 5.09, 22.42], [-6.36, 5.08, 21.45], [-2.43, 2.51, 21.53], [-7.13, 2.5, 20.42], [-1.69, 5.1, 20.41], [-4.39, 1.21, 19.94], [-4.38, 3.8, 19.91]], "relaxed_positions_A": [[-3.65, 5.15, 7.05], [-1.82, 2.57, 7.33], [-3.65, 2.58, 9.89], [-1.82, 0.0, 9.6], [-3.65, 0.0, 12.48], [-1.83, 2.58, 12.48], [-3.81, 2.57, 15.04], [-1.71, 5.15, 14.88], [-3.36, 5.14, 17.35], [-2.05, 2.56, 18.74], [-7.3, 5.15, 7.05], [-5.47, 2.57, 7.33], [-0.0, 2.58, 9.89], [-5.47, 0.0, 9.6], [0.0, 0.0, 12.48], [-5.48, 2.58, 12.48], [-0.16, 2.57, 15.33], [-5.65, -0.01, 15.09], [-7.08, 5.14, 18.03], [-5.36, 2.56, 17.69], [-1.65, 2.55, 33.3], [-7.35, 5.13, 33.3], [-2.74, 5.13, 32.62], [-6.26, 2.55, 32.62], [-3.52, 2.54, 31.69], [-5.47, 5.13, 31.69], [-0.85, 1.26, 30.76], [-0.85, 3.84, 30.76], [-5.37, 2.55, 29.9], [-3.62, 5.13, 29.9], [-6.33, 5.13, 28.93], [-2.67, 2.55, 28.92], [-7.22, 2.55, 27.99], [-1.77, 5.13, 28.0], [-4.5, 1.26, 27.08], [-4.5, 3.84, 27.08], [-1.76, 2.54, 26.16], [-7.23, 5.13, 26.17], [-2.67, 5.13, 25.22], [-6.32, 2.55, 25.21], [-3.6, 2.55, 24.29], [-5.42, 5.13, 24.26], [-0.84, 1.27, 23.36], [-0.82, 3.84, 23.36], [-5.48, 2.56, 22.43], [-3.51, 5.14, 22.44], [-6.44, 5.14, 21.45], [-2.58, 2.56, 21.55], [-7.18, 2.56, 20.44], [-1.85, 5.14, 20.43], [-4.49, 1.26, 19.93], [-4.49, 3.86, 19.93]], "largest_force_eV_per_A": 0.036}, "notes_on_the_results": {"warnings": ["In the joined cell, through much of the slab of NdZn, some distances between neighbours have changed by about 0.3 Å beyond any strain, so it may no longer have the structure that is named."]}, "run_times": ["structure search with the learned potential PET-MAD and D3 (52 atoms): 111 s on 16 vCPUs (AMD EPYC).", "r²SCAN+rVV10 relaxation of a slab in our DFT code, 7 runs (20 to 52 atoms): 65 to 397 s each on 16 vCPUs (Intel Xeon).", "r²SCAN+rVV10 single point of a slab in our DFT code, 7 runs (20 to 52 atoms): 45 to 284 s each on 16 vCPUs (Intel Xeon)."]}